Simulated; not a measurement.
{"formula": "Co3N", "space_group": "P6_322", "property": "band gap", "method": {"name": "HSE06, without phonons or spin–orbit coupling", "program": "dft", "known_error": "In our tests HSE06 left no gap in two magnets that are measured to have one of about 1 eV or more."}, "notes": ["The calculation keeps the crystal's symmetry, so it could miss a gap that needs orbitals or charges to order, or atoms to pair.", "The remaining notes are on the crystal's structure and ground state.", "r²SCAN can give a metal moments that are too large, or that the real one lacks, and can choose the wrong order.", "r²SCAN puts the magnetic metals Cr, Fe and Co too low in energy beside many of their compounds, so this crystal's energy above the hull may be too high."], "caution": "The crystal's structure or ground state is in some doubt; see the notes after the results.", "values": {"band_gap_eV": 0.0}, "structure": {"cell": {"a": 4.538, "c": 4.339}, "sites": [["Co", "6g", 0.3263, 0, 0], ["N", "2c", "1/3", "2/3", 0.25]], "relaxed_in": "r²SCAN", "starting_structure": "a calculated one from the Materials Cloud three-dimensional crystals database, as copied in the data set Massive Atomic Diversity"}, "ground_state": {"method": "r²SCAN", "program": "dft", "energy_above_hull_meV_per_atom": 174, "band_gap_eV": 0.0, "magnetic_order": "antiferromagnetic"}, "notes_on_the_results": {"notes": ["The remaining notes are on the crystal's structure and ground state.", "In its magnetic order, a distortion shifts atoms by up to 0.03 Å, which is averaged out in the structure that is given."]}, "run_times": {"this_property": ["HSE06 single point with band energies, 2 runs (16 atoms, 108 k-points, bands at 8 k-points, spin-polarised): 5.2 to 30 min each on 16 vCPUs (AMD EPYC).", "PBEsol+U single point, 4 runs (16 atoms, 32 k-points, spin-polarised): 12 to 67 s each on 4 vCPUs (AMD EPYC), summing to 2.3 min.", "PBEsol+U search for the lowest filling of the orbitals (16 atoms, 32 k-points, spin-polarised, light settings): 10 min on 4 vCPUs (AMD EPYC).", "Together these used 10 vCPU-hours."]}}